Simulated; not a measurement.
{"material": "amorphous SiO₂/largely crystalline HfO₂ with an oxide layer of 75% Al and 25% Ba", "family": "dipole layers between amorphous silica and largely crystalline hafnia", "design": {"dopant": "Ba", "codopant": "Al", "share": 75}, "added_cations_1e14_per_cm2": {"Al": 5.44, "Ba": 1.81}, "method": "Learned potentials made this structure. NEP89 quenched the two films, and PET-MAD relaxed them, and then, with every mass set to 25 u, melted the middle of the stack at 5000 K, held it at 3200 K for 4.5 ps, cooled it to 1400 K in 9 ps and then to 100 K, and relaxed it. r²SCAN at 500 eV (PAW, Γ point, dipole correction) then relaxed it for up to 12 steps, towards 0.12 eV/Å. Atoms tagged 0 stayed where the potentials put them, and those tagged 2 moved as one body. The undoped stacks' and crystalline oxides' values were calculated beforehand in the DFT code, with the same PAW files. A threshold shift is the vacuum step of a blank, which is the same stack with a layer of HfO₂, less this stack's.", "check_against_measurements": "This method missed its check: for six elements, differences between mean shifts were 0.32 V off, where 0.25 was allowed and predicting no change gives 0.44. That supports a large change's direction, and not its size. The other quantities are unchecked. Measured with Al alone, in other stacks: +40 mV for each 10¹⁴/cm² (Suarez-Segovia et al., IEEE Electron Device Letters), and +0.12 V for 0.56 nm of its oxide (Zheng et al., IEEE Transactions on Electron Devices, 2022). No measured shift was compared for Ba.", "limits": "There is no silicon channel, gate metal or fixed charge, and the layer was put at the interface by hand. The potentials have no explicit long-range electrostatics. PET-MAD's energies favour large dipoles more than r²SCAN's do, so it probably exaggerates differences between layers. The slab's free faces can set its gap. The melt's height is fixed by an assumed volume for each oxide, which the added thickness mostly repeats.", "note": "This is one small glass. Its step scatters from glass to glass by 0.6 to 1.2 V, depending on the layer, so only the mean of many is a prediction. A state's shares are as the DFT code divides it among the atoms, and another division would give other shares.", "zero_of_the_shifts": "The blank only adds HfO₂ to HfO₂, which should shift nothing, yet its vacuum step lies 0.26 ± 0.05 V from that of the stack with no layer, for an unknown cause. So the zero of these shifts is unsure by about that much, and those from the blank were mostly more negative than the measured ones.", "threshold_shift_of_all_cells_V": {"mean": -0.43, "standard_error": 0.08, "cells": 127, "mean_from_the_stack_with_no_layer": -0.165}, "r2SCAN": {"vacuum_step_hafnia_less_silica_eV": -0.693, "slab_gap_eV": 4.256, "highest_filled_state_shares": {"Si": 0.0, "O": 0.94, "Hf": 0.04, "Al": 0.0, "Ba": 0.02}, "lowest_empty_state_shares": {"Si": 0.0, "O": 0.39, "Hf": 0.61, "Al": 0.0, "Ba": 0.0}, "threshold_shift_V": -1.282, "largest_force_left_eV_per_angstrom": 0.099, "dopants": {"Al": {"effective_coordination_number": 4.08, "oxygen_bond_angstrom": 1.796, "share_of_its_oxygens_on_Si": 0.43, "share_of_its_oxygens_on_Hf": 0.62}, "Ba": {"effective_coordination_number": 7.53, "oxygen_bond_angstrom": 2.757, "share_of_its_oxygens_on_Si": 0.63, "share_of_its_oxygens_on_Hf": 0.47}}, "Si_O_Si_bridges": 42, "oxygens_on_one_Si": 12, "O_O_bonds": 0}, "structure_from_the_learned_potentials": {"cell_angstrom": [10.5, 10.5, 29.0], "elements": "Si Si O O O Si O Si Si O O Si O O Si O O O O O O Si O O Si Si Si Si O O O Si O O O O Si O Si O O O O O Si O O O Si O O Si O Si O O Si O O O Si O Si O O O O O Si O Si O O O O Hf O Hf O Hf O O Hf O Hf Hf O O Hf O O O Hf O Hf O Hf O O O Hf O Hf O Hf Hf O Hf O O O O O O O O O O O O Hf O O O O Hf Hf O O Hf O O O Hf Hf Hf O Hf O O Hf O O O Al O Al Al Al Ba O O O O Al O O Ba O O O O Al", "tags": "0110110001000111101101101011110110011101111111001001001110100000110001002121111122221222211212122111112211122121112121212212121212222122211122111111111111111111111", "positions_angstrom": [[5.265, 9.789, 6.338], [7.47, 5.831, 9.337], [9.185, 5.74, 14.289], [4.364, 3.748, 6.743], [8.657, 5.512, 10.446], [2.828, 5.21, 14.138], [2.082, 4.79, 7.393], [4.171, 7.804, 8.351], [0.012, 1.104, 7.065], [3.732, 9.895, 12.062], [4.382, 6.175, 8.07], [0.307, 8.926, 6.073], [2.952, 1.602, 7.548], [9.683, 1.966, 11.85], [9.27, 8.522, 11.428], [8.015, 3.671, 12.918], [7.092, 6.144, 12.577], [5.263, 8.869, 7.715], [10.223, 4.625, 11.951], [10.007, 9.897, 11.706], [6.665, 4.502, 8.863], [3.764, 8.385, 11.444], [1.782, 2.93, 9.294], [0.81, 10.486, 6.176], [10.431, 0.689, 12.524], [8.231, 9.89, 6.31], [1.133, 6.734, 12.103], [6.587, 7.329, 11.683], [3.254, 4.402, 12.785], [1.54, 0.91, 12.396], [0.596, 0.721, 8.563], [8.049, 2.282, 12.103], [5.354, 3.763, 16.396], [3.448, 6.298, 5.702], [4.139, 8.991, 5.412], [7.699, 8.529, 11.792], [2.963, 0.764, 11.652], [7.275, 2.457, 10.64], [2.056, 1.378, 8.881], [2.372, 7.801, 12.01], [9.423, 8.216, 9.86], [7.558, 9.849, 15.108], [6.489, 6.886, 10.094], [5.468, 3.372, 13.626], [10.278, 5.079, 10.392], [3.895, 1.948, 12.119], [1.498, 8.148, 5.282], [10.365, 4.466, 8.87], [8.456, 5.814, 15.722], [6.758, 9.815, 5.651], [2.825, 8.132, 7.493], [6.104, 3.263, 9.817], [8.307, 6.558, 8.162], [2.994, 7.885, 5.885], [3.898, 8.19, 9.876], [2.793, 0.593, 10.054], [4.495, 3.431, 12.392], [8.932, 0.849, 6.702], [10.14, 7.417, 12.28], [9.318, 9.075, 5.384], [3.603, 5.219, 6.963], [0.397, 2.699, 6.954], [4.455, 2.186, 7.349], [5.073, 0.924, 6.512], [5.117, 3.89, 10.949], [1.048, 6.118, 10.568], [5.297, 2.321, 8.748], [10.45, 8.149, 7.492], [1.056, 3.74, 8.063], [5.095, 7.798, 12.157], [9.045, 8.014, 8.321], [8.076, 9.159, 7.743], [2.045, 5.648, 23.658], [5.693, 9.539, 19.982], [9.041, 5.648, 23.655], [9.304, 8.348, 18.471], [9.053, 9.614, 20.048], [3.837, 5.681, 19.598], [8.595, 7.326, 16.462], [7.202, 0.44, 19.42], [9.034, 2.839, 23.714], [2.039, 0.398, 23.664], [0.292, 1.69, 23.292], [0.296, 0.436, 21.709], [8.583, 2.66, 17.352], [9.047, 9.527, 22.195], [9.046, 0.399, 23.666], [0.291, 3.162, 21.906], [3.793, 6.938, 23.29], [0.203, 9.88, 18.013], [5.439, 4.548, 20.152], [5.542, 8.088, 23.718], [7.282, 5.283, 19.582], [5.538, 0.397, 23.651], [2.106, 8.712, 17.99], [7.3, 0.431, 21.708], [2.043, 4.275, 22.187], [0.662, 7.268, 18.529], [2.003, 9.832, 19.963], [9.435, 1.086, 16.365], [4.926, 5.875, 16.469], [5.583, 1.656, 19.691], [9.038, 4.273, 22.189], [7.279, 5.684, 21.708], [0.202, 5.396, 19.424], [3.648, 0.889, 19.511], [9.076, 4.347, 20.098], [5.536, 4.278, 22.191], [2.045, 2.84, 23.715], [1.652, 9.487, 16.074], [2.043, 8.09, 23.716], [3.836, 10.014, 18.034], [2.058, 4.82, 20.086], [1.502, 1.839, 16.18], [7.297, 8.408, 21.906], [7.414, 9.178, 17.99], [5.538, 5.646, 23.669], [9.035, 1.597, 19.144], [3.781, 0.429, 21.703], [0.589, 4.057, 18.029], [5.543, 9.519, 22.187], [5.535, 2.838, 23.715], [3.92, 2.327, 18.034], [3.794, 8.404, 21.898], [6.852, 5.474, 15.453], [3.788, 1.688, 23.284], [2.274, 3.287, 17.275], [3.79, 3.152, 21.89], [9.041, 4.602, 16.621], [7.292, 6.937, 23.292], [0.296, 8.408, 21.896], [0.297, 5.685, 21.703], [7.285, 3.158, 21.896], [0.285, 0.643, 19.62], [0.296, 6.942, 23.286], [2.044, 9.526, 22.189], [3.797, 5.681, 21.706], [5.144, 8.413, 18.334], [1.808, 1.836, 19.207], [3.588, 7.624, 19.425], [7.288, 1.692, 23.286], [9.048, 8.088, 23.718], [3.51, 5.025, 17.728], [3.506, 7.62, 16.991], [5.657, 2.702, 17.956], [10.161, 0.616, 14.136], [7.364, 8.64, 16.232], [8.61, 5.29, 12.647], [6.468, 3.694, 14.979], [0.071, 3.467, 14.352], [5.786, 7.925, 16.313], [5.805, 6.421, 18.468], [6.898, 1.405, 17.613], [1.513, 6.01, 13.52], [0.542, 0.381, 16.021], [7.097, 3.773, 18.328], [8.767, 6.682, 19.327], [3.834, 8.971, 14.811], [7.623, 1.104, 13.083], [7.749, 2.553, 15.387], [4.003, 6.176, 14.688], [2.322, 4.276, 15.357], [8.271, 0.869, 14.766]]}, "structure_after_r2SCAN": {"cell_angstrom": [10.5, 10.5, 29.0], "elements": "Si Si O O O Si O Si Si O O Si O O Si O O O O O O Si O O Si Si Si Si O O O Si O O O O Si O Si O O O O O Si O O O Si O O Si O Si O O Si O O O Si O Si O O O O O Si O Si O O O O Hf O Hf O Hf O O Hf O Hf Hf O O Hf O O O Hf O Hf O Hf O O O Hf O Hf O Hf Hf O Hf O O O O O O O O O O O O Hf O O O O Hf Hf O O Hf O O O Hf Hf Hf O Hf O O Hf O O O Al O Al Al Al Ba O O O O Al O O Ba O O O O Al", "tags": "0110110001000111101101101011110110011101111111001001001110100000110001002121111122221222211212122111112211122121112121212212121212222122211122111111111111111111111", "positions_angstrom": [[5.265, 9.789, 6.338], [7.473, 5.829, 9.335], [9.156, 5.479, 14.42], [4.364, 3.748, 6.743], [8.634, 5.472, 10.435], [2.697, 4.97, 13.988], [2.082, 4.79, 7.393], [4.171, 7.804, 8.351], [0.012, 1.104, 7.065], [3.6, 9.807, 12.06], [4.382, 6.175, 8.07], [0.307, 8.926, 6.073], [2.952, 1.602, 7.548], [9.594, 1.876, 11.842], [9.328, 8.494, 11.399], [7.906, 3.628, 12.881], [7.205, 6.233, 12.633], [5.263, 8.869, 7.715], [10.154, 4.534, 11.946], [10.14, 9.856, 11.516], [6.665, 4.502, 8.863], [3.782, 8.31, 11.45], [1.789, 2.928, 9.293], [0.81, 10.486, 6.176], [10.418, 0.611, 12.44], [8.231, 9.89, 6.31], [1.129, 6.665, 12.104], [6.658, 7.37, 11.696], [3.066, 4.177, 12.606], [1.514, 0.972, 12.352], [0.596, 0.721, 8.563], [7.968, 2.229, 12.086], [5.209, 3.51, 16.176], [3.448, 6.298, 5.702], [4.139, 8.991, 5.412], [7.759, 8.587, 11.76], [2.929, 0.707, 11.611], [7.232, 2.414, 10.612], [2.056, 1.378, 8.881], [2.454, 7.617, 12.037], [9.45, 8.119, 9.851], [7.35, 9.789, 15.006], [6.516, 6.886, 10.122], [5.388, 3.352, 13.505], [10.235, 5.033, 10.404], [3.98, 1.824, 11.968], [1.498, 8.148, 5.282], [10.365, 4.466, 8.87], [8.309, 5.721, 15.769], [6.758, 9.815, 5.651], [2.825, 8.132, 7.493], [6.094, 3.267, 9.8], [8.307, 6.558, 8.162], [2.994, 7.885, 5.885], [3.899, 8.164, 9.876], [2.764, 0.527, 10.017], [4.421, 3.352, 12.274], [8.932, 0.849, 6.702], [10.169, 7.413, 12.306], [9.318, 9.075, 5.384], [3.603, 5.219, 6.963], [0.397, 2.699, 6.954], [4.455, 2.186, 7.349], [5.073, 0.924, 6.512], [5.076, 3.908, 10.885], [1.006, 6.06, 10.581], [5.297, 2.321, 8.748], [10.45, 8.149, 7.492], [1.056, 3.74, 8.063], [5.158, 7.833, 12.151], [9.045, 8.014, 8.321], [8.076, 9.159, 7.743], [1.717, 5.315, 23.346], [5.265, 9.329, 19.696], [8.713, 5.314, 23.342], [9.029, 8.038, 18.25], [8.776, 9.346, 19.775], [3.486, 5.356, 19.314], [8.38, 7.305, 16.282], [6.979, 0.16, 19.141], [8.706, 2.505, 23.402], [1.712, 0.064, 23.352], [-0.036, 1.356, 22.98], [-0.032, 0.102, 21.396], [8.553, 2.538, 17.369], [8.72, 9.194, 21.882], [8.718, 0.066, 23.354], [-0.037, 2.829, 21.594], [3.465, 6.604, 22.978], [-0.065, 9.556, 17.752], [5.129, 4.264, 19.84], [5.214, 7.754, 23.405], [6.976, 5.025, 19.278], [5.21, 0.064, 23.338], [1.811, 8.331, 17.711], [6.973, 0.097, 21.396], [1.716, 3.942, 21.874], [0.345, 6.904, 18.177], [1.709, 9.462, 19.667], [9.343, 0.956, 16.234], [4.698, 5.579, 16.256], [5.354, 1.38, 19.408], [8.71, 3.94, 21.876], [6.951, 5.351, 21.396], [-0.197, 5.014, 18.939], [3.504, 0.492, 19.212], [8.768, 4.0, 19.746], [5.208, 3.944, 21.878], [1.717, 2.506, 23.403], [1.383, 9.132, 15.83], [1.715, 7.756, 23.404], [3.546, 9.651, 17.685], [1.668, 4.474, 19.671], [1.47, 1.464, 15.886], [6.969, 8.075, 21.593], [7.09, 8.918, 17.838], [5.21, 5.312, 23.356], [8.81, 1.31, 19.017], [3.453, 0.095, 21.391], [0.146, 3.379, 17.662], [5.216, 9.186, 21.875], [5.208, 2.504, 23.403], [3.766, 1.88, 17.664], [3.466, 8.071, 21.585], [6.754, 5.309, 15.407], [3.46, 1.355, 22.972], [2.097, 2.856, 17.104], [3.462, 2.819, 21.577], [8.812, 4.83, 17.033], [6.964, 6.604, 22.98], [-0.032, 8.075, 21.583], [-0.031, 5.352, 21.391], [6.958, 2.824, 21.583], [0.074, 0.317, 19.338], [-0.032, 6.608, 22.974], [1.717, 9.192, 21.876], [3.469, 5.348, 21.394], [4.858, 8.115, 18.082], [1.654, 1.482, 18.924], [3.279, 7.299, 19.141], [6.96, 1.358, 22.974], [8.72, 7.754, 23.406], [3.277, 4.62, 17.478], [3.252, 7.224, 16.727], [5.484, 2.367, 17.667], [10.078, 0.371, 14.011], [7.084, 8.538, 16.059], [8.601, 5.212, 12.719], [6.424, 3.572, 14.85], [-0.008, 3.216, 14.285], [5.544, 7.747, 16.085], [5.542, 6.144, 18.196], [6.774, 1.116, 17.36], [1.408, 5.856, 13.478], [0.364, 0.097, 15.787], [6.857, 3.45, 18.11], [8.482, 6.454, 19.222], [3.632, 8.842, 14.718], [7.514, 1.084, 13.087], [7.79, 2.577, 15.352], [3.927, 5.904, 14.437], [2.204, 4.004, 15.18], [8.129, 0.797, 14.771]]}, "run_times": ["melt and quench of 2 cells with the learned potential PET-MAD, 64 runs (163 atoms): 2,420 to 5,878 s each on 4 vCPUs (AMD EPYC, Intel Xeon).", "r²SCAN relaxation, 127 runs (163 atoms): 106 to 1,000 s each on 16 vCPUs (AMD EPYC, Intel Xeon).", "HSE06 single point, 4 runs (163 atoms): 404 to 1,352 s each on 16 vCPUs (AMD EPYC, Intel Xeon)."]}